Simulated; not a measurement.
{"formula": "As2Se2S", "space_group": "C2/m", "property": "lattice thermal conductivity", "of": {"temperature_K": 300}, "method": {"name": "the phonons' Boltzmann equation with three-phonon, four-phonon and isotope scattering, and wave-like tunnelling between branches, on forces from r²SCAN+rVV10", "program": "The DFT code, phono3py 4.13 and FourPhonon 1.3, with our own scripts for the force constants", "known_error": "In our tests near 300 K, some in PBEsol, crystals that were too anharmonic for this method or had imaginary modes came out at 0.3 to 4 times the measured value."}, "notes": ["The crystal is taken as perfectly ordered, and any mixing of its elements on one kind of site, as in a solid solution, would usually lower the conductivity, and greatly if their masses differ widely.", "An element's sites are numbered in the order in which the structure lists them.", "Wavevectors q are in the reciprocal axes of the conventional cell."], "caution": "Some of these results are doubtful; see the notes after them.", "structure": {"cell": {"a": 20.328, "b": 3.684, "c": 6.697, "beta": 108.7}, "sites": [["As", "4i", 0.1452, 0, 0.3189], ["As", "4i", 0.3272, 0, 0.1258], ["Se", "4i", 0.0879, 0, 0.9375], ["Se", "4i", 0.4243, 0, 0.597], ["S", "4i", 0.2545, 0, 0.7811]], "relaxed_in": "r²SCAN+rVV10", "starting_structure": "a calculated one from the Alexandria database"}, "values": {"conductivity_W_per_m_K": null}, "ground_state": {"method": "r²SCAN+rVV10", "program": "dft", "energy_above_hull_meV_per_atom": 39, "magnetic_order": "none"}, "notes_on_the_results": {"notes": ["The conductivity isn't settled, since at 300 K the calculated widths of its phonons are on average 8.4% of their frequencies, and we trust this perturbation theory only up to 8%. The fitted force constants give no imaginary phonon.", "Much of the heat would pass by tunnelling between modes, which this method overestimates in a crystal of weakly bound layers, chains or molecules. The solution itself came to 1.26 W/(m K), as a mean over directions. That and the figures below may be far off, and count as no values. In our tests, crystals that were too anharmonic mostly came out at 0.4 to 0.9 times their measured conductivities, but CuI at 4 times. The force constants were fitted to the forces in 142 randomly displaced supercells, with Born charges found by perturbation theory with r²SCAN.", "By direction, the solution came to 0.54 W/(m K) along a, 2.66 along b and 0.64 along c, and its principal values are 0.46, 0.66 and 2.66. The lowest lies 20° from the normal to b and c. The lowest isn't settled, since much of it is tunnelling between modes, which this method overestimates across weakly bound layers or chains. The middle principal value, 0.66, may be too high, since 31% of it is tunnelling between modes, which this method overestimates across weakly bound chains or molecules.", "The heat capacity is 1.66 MJ/(m³ K). In displacements as large as classical thermal motion's, the cubic forces are 18% of the harmonic ones. The strongest bonds set that figure, which says little of a loosely held atom. Over all the modes, most of which carry little heat, the phonons' widths are on average 8.4% of their frequencies. Four-phonon collisions make 16% of the scattering of those that carry the heat.", "Half of the heat is carried by phonons below 30 cm⁻¹, and nine tenths below 107, in a spectrum that reaches 338 and whose widest gap runs from 266 to 297. Half is carried by free paths of over 13 nm, in modes that hold 1.2% of the heat capacity. Half is carried by phonons that are faster than 1.8 km/s, and half by those that live longer than 6.5 ps. These medians follow whichever modes still carry the heat, so more scattering can raise them.", "By frequency, in steps of 20 cm⁻¹ from zero, the shares of the heat are 22, 37, 14, 11, 4, 3, 2, 1, 1 and 1%, with 4% above 200. By branch, counted from the lowest at each wavevector, the first 6 carry 19, 27, 25, 4, 2 and 4%, and the other 24 together 19%.", "These are the 8 modes with the largest shares of the heat on this mesh of 918 wavevectors, each with its number of equivalent wavevectors, its frequency, speed and lifetime, and their joint share: branch 3 at q = (0, 1/17, 0), ×2, 24 cm⁻¹, 4.4 km/s, 24 ps, 3.2%; branch 3 at q = (1/3, 1/17, 0), ×4, 27 cm⁻¹, 3.9 km/s, 16 ps, 2.9%; branch 3 at q = (0, 1/17, 1/9), ×4, 26 cm⁻¹, 4.0 km/s, 11 ps, 2.2%; branch 2 at q = (0, 1/17, 0), ×2, 10 cm⁻¹, 2.2 km/s, 61 ps, 2.0%; branch 3 at q = (1/3, 1/17, −1/9), ×4, 26 cm⁻¹, 3.8 km/s, 10 ps, 1.7%; branch 1 at q = (1/3, 1/17, 0), ×4, 11 cm⁻¹, 1.6 km/s, 38 ps, 1.2%; branch 3 at q = (1/3, 0, 0), ×2, 14 cm⁻¹, 2.3 km/s, 32 ps, 1.2%; branch 2 at q = (0, 0, 1/9), ×2, 9 cm⁻¹, 1.5 km/s, 66 ps, 1.1%. The modes nearest Γ also stand for the longer waves that the mesh misses, so their shares, and those of the lowest frequencies, depend on the mesh. The four-phonon rates are sampled at random, so the lifetime and share of a mode that is scattered mostly that way can be far off.", "It would be 18% higher without four-phonon scattering, the same with one isotope of each element, and 1% lower by relaxation times, which treat every collision as resisting the flow. Tunnelling between modes gives 22% of it, or 0.28 W/(m K), which is left out of the shares of the heat above. Our own correction for the longest sound waves, which phono3py's mesh samples poorly, gives 8% of the conductivity. In grains of 100 nm, whose walls scatter every phonon, it is 1.08 W/(m K), or 86% as much. Of the heat in those grains, tunnelling aside, half is carried below 37 cm⁻¹ and nine tenths below 126, and the lowest three branches carry 64%. Tunnelling isn't calculated again for the mean values without four-phonon scattering, with one isotope of each element and in grains, but is held at 0.28 W/(m K).", "By the fitted force constants, the lowest optical mode at Γ is 46 cm⁻¹, with 67% of its kinetic energy on Se (54% on Se2 and 13% on Se1) and 30% on As (29% on As1); and the lowest mode of the waves that double the cell, at q = (0, 0, 1/2), is 15 cm⁻¹, moving the atoms mostly along b, with 56% of its kinetic energy on Se (30% on Se2 and 26% on Se1), 34% on As (26% on As1) and 10% on S. Under 40 cm⁻¹ the fit can be off by tens of cm⁻¹, and can hide a weak instability.", "At 300 K its phonons are strongly damped. Heat then also shifts their frequencies, which is left out, and can change the value by a third or more.", "A separate calculation of its harmonic spectrum, by frozen waves, found no imaginary mode at its own wavevectors.", "The remaining notes are on the crystal's structure and ground state.", "The crystal's relaxation moved far from the starting structure.", "Another structure of this formula, one from our own calculations in space group P1, whose strongest bonds, judged by their lengths, form layers, lies 38 meV per atom below the crystal.", "At its size, the gap in r²SCAN+rVV10 is typically 20 to 40% too narrow, by our tests, and can be under half the real one."]}, "run_times": {"this_property": ["Drawing of randomly displaced supercells: 2 s on 4 vCPUs (AMD EPYC).", "r²SCAN+rVV10 single point, 146 runs: from 6 s (30 atoms, 12 k-points) to 53 s (50 atoms, 24 k-points) on 16 vCPUs (AMD EPYC), summing to 43 min.", "r²SCAN DFPT permittivity and Born charges with their ground state (10 atoms, 135 k-points, 600-point k-mesh for the density and further k-points of its own for the field's response): 2.6 min on 16 vCPUs (AMD EPYC).", "phono3py and FourPhonon, phonon Boltzmann transport with three-phonon scattering and randomly sampled four-phonon processes, after a fit of force constants to given forces (10 atoms, 918 three-phonon q-points): 4.4 min on 16 vCPUs (Intel Xeon).", "Together these used 13 vCPU-hours."]}}